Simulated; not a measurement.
{"subject": "A step of wet etching: the Si–Si bond of Si(SiH₃)(OH)₂–SiH₃, attacked in water by HF with H₃O⁺, with 3 further water molecules", "context": "The cluster is a free molecule that stands for one site of silicon, with no lattice to hold it. The etchant is met in acidified HF. Clusters and etchants are crossed systematically, so this needn't be a workable etch, and one step's rate isn't a film's etch rate.", "cluster_smiles": "O[Si:1](O)([SiH3])[SiH3:2]", "etchant_smiles": "[FH:3].[OH3+]", "numbered_atoms": "1 is the centre, 2 leaves it, and 3 or an atom like it attacks. Protons on N, O, S and halogens are free to move, so the names are of the starting forms.", "total_charge": 1, "method": {"search": "A learned potential (OrbMol-v2), with a correction for the solvent that we fitted to DFT, searched at random for the complexes, intermediates and saddles, with protons passing directly or by way of the other molecules. It kept only paths on which the named etchant breaks the named bond, though a water may bind the centre too, and which leave the cluster's other bonds whole. So an attack by another of the molecules, on another bond or on a capping group may be faster. Most of that search ran on a quicker network that we taught to copy the potential, which then refined the lowest. All structures are closed shells, so no path by way of radicals, or of the solid's own electrons and holes, was searched.", "structures_and_vibrations": "B3LYP-D4 in PySCF, in a C-PCM continuum of water with SMD's radii (but at least 2 Å for metals), then converged the lowest candidates, followed each saddle downhill to both its ends by relaxations in short steps, and gave the vibrations, by differences of its forces. Its basis is def2-SVP on H to F, and def2-TZVP on heavier atoms without the main groups' f functions, with diffuse functions on N, chalcogens and halogens. Every structure, vibration and energy here is from DFT or beyond. ", "energies": "Final energies are single points by PySCF, in the def2-TZVPD basis with density fitting, in SMD's continuum of water at 25 °C, with SMD18's radii for Br and I and at least 2 Å for each metal. Elements past Kr have def2's scalar-relativistic core potentials, and there is no other relativity, no spin–orbit coupling and no counterpoise correction. The second continuum is C-PCM, with 1.2 times the van der Waals radii (1.32 Å for H, and at least 2.4 Å for metals) and no surface tensions. The values in a vacuum are on the same structures. There most ions with two or more negative charges don't bind their last electrons, which only the basis holds in. CCSD(T) is a composite estimate of its basis limit in a vacuum, with ωB97M-V's solvation energy added: Hartree–Fock in quadruple zeta, MP2's correlation extrapolated from triple and quadruple zeta (both by PySCF), and Psi4's DLPNO-CCSD(T) less its local MP2 in triple zeta, with its normal cut-offs, but for a tight one on pairs and looser ones on triples. The bases are jun-cc-pV(n+d)Z for H, B to F and Al to Cl, cc-pwCVnZ for the d block, and aug-cc-pwCVnZ less its highest diffuse shell for the heavier p block, with core potentials from Cu on. The d block's outer cores and the heavier p block's d shells are correlated, and other cores are frozen. On 14 small reactions of ours, the local approximation was 0.014 eV (0.6% of their mean size) from canonical CCSD(T) on average, and at most 0.04 eV (3%), and bound every complex a little too weakly.", "charges_and_bond_orders": "Charges, Wiberg's bond orders (both in intrinsic atomic orbitals) and frontier levels are ωB97M-V's in SMD. Atoms are numbered by their lines in that point's own structure, and angles are in degrees.", "free_energies": "A free energy adds to each method's energy the zero-point and thermal terms of a rigid rotor and harmonic oscillator, with Grimme's free-rotor entropy for soft modes, at 1 mol/L. Each state is the lowest arrangement that was found for it, with no symmetry number or entropy of conformers, so values are for one bond. Changes of conformer and of hydrogen bonds, the moves of protons away from an intermediate's centre or within the reactants' and products' complexes, and a metal's uptake of water are all taken to be fast.", "barriers_and_rates": "The barrier is the largest rise in free energy along the path, from the separate reactants, their complex, or any intermediate that is reached before that rise's top. B3LYP-D4, with estimated thermal terms, judges which minima off the path are so reached. But where such a minimum seemed deep enough to raise the barrier, and its way in lay within about 30 kJ/mol of that top, ωB97M-V at 25 °C settles it for all methods. Every method's barrier is along the path that is lowest by ωB97M-V, which needn't be its own lowest. Rates are Eyring's, with no tunnelling or recrossing. The continuum is that of pure water at 25 °C at every temperature, which is a rough stand-in for a hot or concentrated bath, and its own entropy is counted in the energy. Bringing molecules together costs a gas's entropy here, so a barrier from the separate reactants probably grows too fast with temperature, by roughly 15 kJ/mol in 100 K, and these rates give no reliable activation energy."}, "known_errors": "These calculations missed their check against measurements, in every method. On 31 measured rates of molecules in water, ωB97M-V's barriers are 13 kJ/mol (17%) off on average, which is over a hundredfold in rate. It orders 49 of 53 clearly different pairs of molecules' rates rightly, but its differences are about as far off as the measured ones are large. Against 19 etch rates of Si, Ge and their compounds, each taken as one site's barrier, it's 27 kJ/mol (30%) off, and orders only 16 of 21 clear pairs rightly, so it doesn't predict selectivities. Its 22 activation energies are 30 kJ/mol (51%) too low on average. No molecule tested an oxidation, fluoride's attack on Si, or any bond of Si or Ge but Si–O, and nothing tested HfO₂, ZrO₂, a low-k film or any III–V compound but AlN. For Si–Si and Si–H bonds, ωB97M-V's barriers are 4 kJ/mol (5%) off on average against five etch rates of silicon, in baths with no oxidant. In our own tests, three new searches in place of the one, with an earlier and less thorough way of following them up, moved 102 barriers by 4 kJ/mol (6%) on average, 13 of them by over 10, and by at most 26. Converging and vibrating the structures again in a triple-zeta basis on every atom moved 21 smaller cases' barriers by 1.2 kJ/mol (1.4%) on average, and by at most 4. The forces leave out the grid's response. Adding it, on a finer grid, moved 34 structures' free energies by 0.3 kJ/mol on average (0.4% of a typical barrier), and by at most 3.", "separate_reactants": {"about": "The zero of every level is the cluster alone at 1 mol/L, and the etchant together with its waters at 1 mol/L, each in the continuum. That leaves out the coming together of HF and H₃O⁺ from a dilute bath, whose free energy is +21 kJ/mol by ωB97M-V at 1 mol/L, from three waters round each.", "cluster": {"centre": "Si2", "centre's_charge": 1.08, "centre's_neighbours": [{"atoms": "Si2–Si5", "group": "SiH₃, which leaves", "length_ang": 2.353, "bond_order": 0.93, "charge": 0.33}, {"atoms": "Si2–O1", "group": "OH", "length_ang": 1.664, "bond_order": 0.75, "charge": -0.91, "hydrogen_bonds_accepted": 0, "angle_from_the_leaving_atom": 111}, {"atoms": "Si2–O3", "group": "OH", "length_ang": 1.664, "bond_order": 0.75, "charge": -0.91, "hydrogen_bonds_accepted": 0, "angle_from_the_leaving_atom": 104}, {"atoms": "Si2–Si4", "group": "SiH₃", "length_ang": 2.353, "bond_order": 0.93, "charge": 0.33, "angle_from_the_leaving_atom": 115}], "highest_filled_eV": -9.265, "lowest_empty_eV": 0.773}, "etchant_with_its_waters": {"molecules": "HF + H₃O⁺ + 3 H₂O", "highest_filled_eV": -12.274, "imaginary_modes_counted_as_real_per_cm": ["30i"]}}, "mechanism": "associative: the centre takes a new group, and the bond breaks afterwards", "lowest_path_found": [{"point": "the reactants' complex", "molecules": "Si₃H₈O₂ + HF + H₃O⁺ + 3 H₂O", "free_energy_at_25_C_kJ_per_mol": {"ωB97M-V": 20.4, "PBE0-D3(BJ)": 16.1, "r²SCAN-D4": 20.3, "LC-ωPBE-D3(BJ)": 21.9, "ωB97M-V in C-PCM": 14.8}, "energy_without_thermal_terms_by_ωB97M-V_kJ_per_mol": -39.6, "centre": "Si2", "centre's_charge": 1.06, "centre's_neighbours": [{"atoms": "Si2–Si5", "group": "SiH₃, which leaves", "length_ang": 2.353, "bond_order": 0.94, "charge": 0.35}, {"atoms": "Si2–O1", "group": "OH", "length_ang": 1.68, "bond_order": 0.68, "charge": -0.86, "hydrogen_bonds_accepted": 1, "angle_from_the_leaving_atom": 110}, {"atoms": "Si2–O3", "group": "OH", "length_ang": 1.667, "bond_order": 0.75, "charge": -0.83, "hydrogen_bonds_accepted": 1, "angle_from_the_leaving_atom": 107}, {"atoms": "Si2–Si4", "group": "SiH₃", "length_ang": 2.358, "bond_order": 0.94, "charge": 0.34, "angle_from_the_leaving_atom": 116}], "imaginary_modes_counted_as_real_per_cm": ["9i"]}, {"point": "saddle 1", "what": "Between the two ends of its descents, Si2–F6 forms and H22 moves from F6 to O7.", "unstable_mode_per_cm": "140i", "that_mode_mostly_changes": ["Si2–F6", "F6–H22"], "free_energy_at_25_C_kJ_per_mol": {"ωB97M-V": 75.9, "PBE0-D3(BJ)": 81.5, "r²SCAN-D4": 75.5, "LC-ωPBE-D3(BJ)": 83.3, "ωB97M-V in C-PCM": 91.1}, "energy_without_thermal_terms_by_ωB97M-V_kJ_per_mol": 1.4, "centre": "Si2", "centre's_charge": 1.12, "centre's_neighbours": [{"atoms": "Si2–Si5", "group": "SiH₃, which leaves", "length_ang": 2.392, "bond_order": 0.87, "charge": 0.25}, {"atoms": "Si2–O1", "group": "OH", "length_ang": 1.669, "bond_order": 0.75, "charge": -0.9, "hydrogen_bonds_accepted": 0, "angle_from_the_leaving_atom": 96}, {"atoms": "Si2–O3", "group": "OH", "length_ang": 1.725, "bond_order": 0.63, "charge": -0.81, "hydrogen_bonds_accepted": 2, "angle_from_the_leaving_atom": 100}, {"atoms": "Si2–Si4", "group": "SiH₃", "length_ang": 2.352, "bond_order": 0.91, "charge": 0.32, "angle_from_the_leaving_atom": 102}, {"atoms": "Si2–F6", "group": "F", "length_ang": 2.096, "bond_order": 0.22, "charge": -0.64, "hydrogen_bonds_accepted": 1, "angle_from_the_leaving_atom": 178}], "other_changing_bonds": [{"atoms": "F6–H22", "length_ang": 1.375, "bond_order": 0.23}, {"atoms": "O7–H22", "length_ang": 1.054, "bond_order": 0.6}]}, {"point": "intermediate 1", "what": "an adduct", "molecules": "Si₃H₈O₂F⁻ + 2 H₃O⁺ + 2 H₂O", "free_energy_at_25_C_kJ_per_mol": {"ωB97M-V": 63.9, "PBE0-D3(BJ)": 66.1, "r²SCAN-D4": 60.0, "LC-ωPBE-D3(BJ)": 75.4, "ωB97M-V in C-PCM": 80.3}, "energy_without_thermal_terms_by_ωB97M-V_kJ_per_mol": -16.1, "centre": "Si2", "centre's_charge": 1.23, "centre's_neighbours": [{"atoms": "Si2–Si5", "group": "SiH₃, which leaves", "length_ang": 2.477, "bond_order": 0.78, "charge": 0.14}, {"atoms": "Si2–O1", "group": "OH", "length_ang": 1.721, "bond_order": 0.64, "charge": -0.83, "hydrogen_bonds_accepted": 1, "angle_from_the_leaving_atom": 94}, {"atoms": "Si2–O3", "group": "OH", "length_ang": 1.724, "bond_order": 0.64, "charge": -0.83, "hydrogen_bonds_accepted": 1, "angle_from_the_leaving_atom": 94}, {"atoms": "Si2–Si4", "group": "SiH₃", "length_ang": 2.37, "bond_order": 0.89, "charge": 0.29, "angle_from_the_leaving_atom": 92}, {"atoms": "Si2–F6", "group": "F", "length_ang": 1.766, "bond_order": 0.41, "charge": -0.63, "hydrogen_bonds_accepted": 1, "angle_from_the_leaving_atom": 179}]}, {"point": "saddle 2", "what": "Between the two ends of its descents, Si2–Si5 breaks, H12 moves from O3 to Si5 and H25 moves from O9 to O3.", "unstable_mode_per_cm": "62i", "that_mode_mostly_changes": ["Si2–Si5", "Si5–H12"], "free_energy_at_25_C_kJ_per_mol": {"ωB97M-V": 87.6, "PBE0-D3(BJ)": 95.4, "r²SCAN-D4": 91.8, "LC-ωPBE-D3(BJ)": 111.2, "ωB97M-V in C-PCM": 113.0}, "energy_without_thermal_terms_by_ωB97M-V_kJ_per_mol": 15.4, "centre": "Si2", "centre's_charge": 1.53, "centre's_neighbours": [{"atoms": "Si2–Si5", "group": "SiH₃, which leaves", "length_ang": 3.511, "bond_order": 0.09, "charge": -0.28}, {"atoms": "Si2–O1", "group": "OH", "length_ang": 1.664, "bond_order": 0.7, "charge": -0.85, "hydrogen_bonds_accepted": 1, "angle_from_the_leaving_atom": 82}, {"atoms": "Si2–O3", "group": "OH", "length_ang": 1.658, "bond_order": 0.71, "charge": -0.87, "hydrogen_bonds_accepted": 1, "angle_from_the_leaving_atom": 68}, {"atoms": "Si2–Si4", "group": "SiH₃", "length_ang": 2.335, "bond_order": 0.93, "charge": 0.34, "angle_from_the_leaving_atom": 77}, {"atoms": "Si2–F6", "group": "F", "length_ang": 1.624, "bond_order": 0.62, "charge": -0.58, "hydrogen_bonds_accepted": 0, "angle_from_the_leaving_atom": 169}], "other_changing_bonds": [{"atoms": "O3–H25", "length_ang": 1.563, "bond_order": 0.17}, {"atoms": "Si5–H12", "length_ang": 2.362, "bond_order": 0.15}, {"atoms": "O9–H25", "length_ang": 1.024, "bond_order": 0.65}]}, {"point": "the products' complex", "molecules": "Si₂H₅O₂F + SiH₄ + H₃O⁺ + 3 H₂O", "free_energy_at_25_C_kJ_per_mol": {"ωB97M-V": -109.4, "PBE0-D3(BJ)": -85.0, "r²SCAN-D4": -97.1, "LC-ωPBE-D3(BJ)": -91.6, "ωB97M-V in C-PCM": -109.8}, "energy_without_thermal_terms_by_ωB97M-V_kJ_per_mol": -170.0, "centre": "Si2", "centre's_charge": 1.58, "centre's_neighbours": [{"atoms": "Si2–Si5", "group": "SiH₄, which leaves", "length_ang": 4.167, "bond_order": 0, "charge": 0.57}, {"atoms": "Si2–O1", "group": "OH", "length_ang": 1.66, "bond_order": 0.69, "charge": -0.86, "hydrogen_bonds_accepted": 1}, {"atoms": "Si2–O3", "group": "OH", "length_ang": 1.61, "bond_order": 0.85, "charge": -0.92, "hydrogen_bonds_accepted": 0}, {"atoms": "Si2–Si4", "group": "SiH₃", "length_ang": 2.337, "bond_order": 0.93, "charge": 0.33}, {"atoms": "Si2–F6", "group": "F", "length_ang": 1.627, "bond_order": 0.61, "charge": -0.59, "hydrogen_bonds_accepted": 0}]}], "barrier": {"at_25_C_kJ_per_mol": {"ωB97M-V": 87.6, "PBE0-D3(BJ)": 95.4, "r²SCAN-D4": 91.8, "LC-ωPBE-D3(BJ)": 111.2, "ωB97M-V in C-PCM": 113.0}, "range_over_the_methods_kJ_per_mol": 25.4, "that_range_as_percent_of_ωB97M-V's_barrier": 29, "by_ωB97M-V_it_runs": "from the separate reactants to saddle 2", "its_parts_by_ωB97M-V_kJ_per_mol": {"energy_in_a_vacuum": 119.2, "the_continuum": -103.8, "zero_point_energy": 17.3, "thermal_enthalpy": -1.3, "minus_T_times_entropy": 56.2}, "the_same_rise_by_the_structures'_B3LYP-D4_kJ_per_mol": 102.4}, "rates": [{"celsius": 25, "barrier_by_ωB97M-V_kJ_per_mol": 87.6, "log10_of_the_rate_per_second_with_1_mol_per_L_of_etchant_with_its_parts_together": {"ωB97M-V": -2.6, "PBE0-D3(BJ)": -3.9, "r²SCAN-D4": -3.3, "LC-ωPBE-D3(BJ)": -6.7, "ωB97M-V in C-PCM": -7.0}}, {"celsius": 80, "barrier_by_ωB97M-V_kJ_per_mol": 98.2, "log10_of_the_rate_per_second_with_1_mol_per_L_of_etchant_with_its_parts_together": {"ωB97M-V": -1.7, "PBE0-D3(BJ)": -2.8, "r²SCAN-D4": -2.3, "LC-ωPBE-D3(BJ)": -5.2, "ωB97M-V in C-PCM": -5.4}}], "other_minima": [{"point": "intermediate 2", "what": "an adduct", "molecules": "Si₃H₉O₂F + H₃O⁺ + 3 H₂O", "free_energy_at_25_C_kJ_per_mol": {"ωB97M-V": 14.4, "PBE0-D3(BJ)": 23.3, "r²SCAN-D4": 23.7, "LC-ωPBE-D3(BJ)": 19.8, "ωB97M-V in C-PCM": 19.8}, "energy_without_thermal_terms_by_ωB97M-V_kJ_per_mol": -51.9, "centre": "Si2", "centre's_charge": 1.09, "centre's_neighbours": [{"atoms": "Si2–Si5", "group": "SiH₃, which leaves", "length_ang": 2.353, "bond_order": 0.93, "charge": 0.34}, {"atoms": "Si2–O1", "group": "OH", "length_ang": 1.707, "bond_order": 0.66, "charge": -0.84, "hydrogen_bonds_accepted": 1, "angle_from_the_leaving_atom": 117}, {"atoms": "Si2–O3", "group": "OH₂", "length_ang": 2.037, "bond_order": 0.34, "charge": -0.73, "hydrogen_bonds_accepted": 0, "angle_from_the_leaving_atom": 89}, {"atoms": "Si2–Si4", "group": "SiH₃", "length_ang": 2.353, "bond_order": 0.93, "charge": 0.34, "angle_from_the_leaving_atom": 124}, {"atoms": "Si2–F6", "group": "F", "length_ang": 1.725, "bond_order": 0.48, "charge": -0.65, "hydrogen_bonds_accepted": 0, "angle_from_the_leaving_atom": 92}]}], "ways_into_side_wells": [{"from": "intermediate 2", "to": "an intermediate with the bond broken and a new group on the centre", "point": "saddle 3", "what": "Between the two ends of its descents, Si2–Si5 breaks and H25 moves from O3 to O9.", "unstable_mode_per_cm": "95i", "that_mode_mostly_changes": ["Si2–Si5"], "free_energy_at_25_C_kJ_per_mol": {"ωB97M-V": 104.7, "PBE0-D3(BJ)": 110.7, "r²SCAN-D4": 107.5, "LC-ωPBE-D3(BJ)": 127.7, "ωB97M-V in C-PCM": 125.5}, "energy_without_thermal_terms_by_ωB97M-V_kJ_per_mol": 28.2, "centre": "Si2", "centre's_charge": 1.5, "centre's_neighbours": [{"atoms": "Si2–Si5", "group": "SiH₃, which leaves", "length_ang": 3.375, "bond_order": 0.18, "charge": -0.25}, {"atoms": "Si2–O1", "group": "OH", "length_ang": 1.665, "bond_order": 0.72, "charge": -0.88, "hydrogen_bonds_accepted": 1, "angle_from_the_leaving_atom": 76}, {"atoms": "Si2–O3", "group": "OH", "length_ang": 1.666, "bond_order": 0.7, "charge": -0.85, "hydrogen_bonds_accepted": 1, "angle_from_the_leaving_atom": 89}, {"atoms": "Si2–Si4", "group": "SiH₃", "length_ang": 2.324, "bond_order": 0.93, "charge": 0.34, "angle_from_the_leaving_atom": 73}, {"atoms": "Si2–F6", "group": "F", "length_ang": 1.639, "bond_order": 0.58, "charge": -0.6, "hydrogen_bonds_accepted": 0, "angle_from_the_leaving_atom": 172}], "other_changing_bonds": [{"atoms": "O3–H25", "length_ang": 1.53, "bond_order": 0.18}, {"atoms": "O9–H25", "length_ang": 1.036, "bond_order": 0.63}]}], "net_reaction": {"about": "That bond's reaction with the neutral reagent, between separate molecules in the continuum with no explicit water, each at 1 mol/L but for water, which is pure. Against eight measured equilibria, ωB97M-V's net reactions are 28 kJ/mol (109%) too favourable for the four in which HF replaces a borate's OH, and 6 (47%) off on average for the rest. Against the NBS tables (Wagman et al., J. Phys. Chem. Ref. Data 11, Suppl. 2, 1982), ωB97M-V in SMD hydrates a lone HF 14 kJ/mol (43%) too weakly, and a water 4 kJ/mol (16%) too strongly, which by itself makes the side with HF too high.", "smiles": "F + O[Si](O)([SiH3])[SiH3] >> O[Si](O)(F)[SiH3] + [SiH4]", "free_energy_at_25_C_kJ_per_mol": {"ωB97M-V": -163.4, "PBE0-D3(BJ)": -140.1, "r²SCAN-D4": -158.7, "LC-ωPBE-D3(BJ)": -147.7, "CCSD(T)": -158.3, "ωB97M-V in C-PCM": -165.0}, "energy_without_thermal_terms_by_ωB97M-V_kJ_per_mol": -156.4}, "other_saddles_or_held_points": {"about": "These are the structures' own B3LYP-D4 energies, with no thermal terms, above the reactants' complex. None is on the paths above.", "list": [{"between": ["the reactants' complex", "intermediate 2"], "is_a_saddle": true, "energy_kJ_per_mol": 39.9, "changing_bonds_ang": ["Si–F 2.21", "O–H 1.47", "F–H 1.28", "O–H 1.10", "O–H 1.03", "O–H 1.52", "O–H 1.06"]}, {"between": ["the reactants' complex", "an adduct"], "is_a_saddle": false, "energy_kJ_per_mol": 63.6, "changing_bonds_ang": ["Si–O 3.37"]}, {"between": ["the products' complex", "intermediate 2"], "is_a_saddle": true, "energy_kJ_per_mol": 98.2, "changing_bonds_ang": ["O–H 1.49", "Si–Si 3.34", "O–H 1.45", "Si–H 2.63", "O–H 1.05", "O–H 1.04"]}, {"between": ["the reactants' complex", "the products' complex"], "is_a_saddle": true, "energy_kJ_per_mol": 103.5, "changing_bonds_ang": ["Si–Si 3.40", "Si–H 2.53", "O–H 1.07", "O–H 1.42"]}, {"between": ["the products' complex", "an intermediate with the bond broken and a new group on the centre"], "is_a_saddle": true, "energy_kJ_per_mol": 106.1, "changing_bonds_ang": ["O–H 1.28", "O–H 1.14"]}]}, "starts_in_the_search": 7935, "series": ["Si–SiH₃, with OH or SiH₃ on the centre, in which what changes is the number of SiH₃ groups on the centre", "Si(SiH₃)–SiH₃, with H or OH on the centre, in which what changes is the number of OH groups on the centre", "Si(SiH₃)–SiH₃, with OH or F on the centre, in which what changes is the number of F groups on the centre", "M(OH)₂ with two M′H₃ groups, one of which leaves, in which what changes is the elements M and M′", "Si(SiH₃)(OH)₂–SiH₃ with each etchant"], "structures_ang": {"the separate cluster": ["O -1.272 -1.494 0.429", "Si -0.250 -0.180 0.429", "O -0.117 0.490 1.946", "Si -1.259 1.321 -1.077", "Si 1.951 -0.820 -0.104", "H -1.014 -2.288 0.924", "H -0.899 0.903 2.347", "H -2.605 1.724 -0.587", "H -0.422 2.542 -1.217", "H -1.409 0.693 -2.417", "H 2.867 0.349 -0.034", "H 1.998 -1.378 -1.482", "H 2.433 -1.861 0.844"], "the reactants' complex": ["O -0.580 1.240 -1.008", "Si -0.274 1.341 0.641", "O 0.364 -0.153 1.013", "Si -2.303 1.650 1.802", "Si 1.414 2.926 1.061", "F 2.657 -0.950 0.684", "O -0.976 -2.821 -1.529", "O 0.184 -0.781 -2.499", "O 2.679 -1.124 -2.064", "O -1.299 -2.211 1.144", "H -1.017 1.971 -1.475", "H -0.253 -0.939 1.100", "H -2.987 2.872 1.303", "H -3.187 0.473 1.587", "H -2.037 1.802 3.256", "H 2.657 2.549 0.338", "H 0.959 4.259 0.586", "H 1.694 3.000 2.518", "H 1.729 -0.620 0.837", "H -1.163 -2.655 -0.573", "H -0.304 -1.613 -2.117", "H -1.836 -3.000 -1.940", "H -0.112 0.014 -1.958", "H 1.196 -0.903 -2.342", "H 2.799 -1.049 -1.093", "H 3.229 -0.423 -2.449", "H -1.040 -2.910 1.767", "H -2.194 -1.944 1.413"], "saddle 1": ["O -0.376 2.604 -1.021", "Si -1.090 1.169 -0.559", "O -0.475 0.464 0.890", "Si -1.909 -0.324 -2.182", "Si -3.101 2.164 0.272", "F 0.688 0.354 -1.312", "O 1.470 -1.884 -0.788", "O 1.942 0.686 1.649", "O -0.389 -2.389 0.903", "O 3.455 -1.262 0.886", "H 0.463 2.488 -1.496", "H -0.970 0.698 1.692", "H -1.443 -1.716 -1.945", "H -1.454 0.092 -3.538", "H -3.400 -0.352 -2.208", "H -2.912 3.224 1.309", "H -4.025 1.154 0.870", "H -3.850 2.798 -0.853", "H 0.977 0.564 1.283", "H 2.297 -1.757 -0.244", "H 0.758 -2.211 -0.124", "H 1.149 -0.916 -1.051", "H 2.301 1.517 1.285", "H 2.551 -0.080 1.348", "H -0.080 -2.757 1.746", "H -0.544 -1.435 1.074", "H 3.651 -1.904 1.589", "H 4.316 -0.987 0.527"], "intermediate 1": ["O -1.130 0.540 -0.911", "Si -0.090 -0.820 -1.086", "O 0.718 -1.316 0.353", "Si 0.466 -1.678 -3.225", "Si -1.914 -2.475 -0.817", "F 1.226 0.344 -1.268", "O 1.986 2.268 0.349", "O -0.641 1.345 3.030", "O 1.609 0.339 2.068", "O -0.593 2.486 0.642", "H -2.074 0.342 -0.823", "H 0.283 -2.021 0.855", "H 1.251 -0.785 -4.125", "H -0.775 -2.067 -3.956", "H 1.256 -2.933 -3.051", "H -3.167 -2.056 -1.525", "H -2.348 -2.784 0.587", "H -1.563 -3.804 -1.410", "H 1.923 1.130 1.525", "H 0.405 2.607 0.542", "H 1.911 1.661 -0.425", "H 2.703 2.898 0.175", "H -1.363 0.720 3.213", "H -0.587 1.924 3.809", "H 1.283 -0.358 1.369", "H 0.781 0.660 2.545", "H -0.835 1.718 -0.012", "H -0.723 2.117 1.571"], "saddle 2": ["O -0.752 0.624 -1.222", "Si 0.522 -0.429 -1.415", "O 0.954 -1.145 0.017", "Si 0.317 -1.854 -3.253", "Si -1.867 -2.773 -0.352", "F 1.740 0.624 -1.629", "O 2.047 2.515 0.717", "O -0.858 1.139 2.827", "O 1.530 0.315 2.068", "O -0.570 2.503 0.608", "H -1.647 0.242 -1.205", "H 0.237 -1.841 0.183", "H 0.972 -1.239 -4.439", "H -1.120 -2.063 -3.548", "H 0.976 -3.144 -2.940", "H -2.948 -1.830 -0.874", "H -2.586 -3.227 0.911", "H -2.188 -3.970 -1.232", "H 1.864 1.164 1.635", "H 0.429 2.662 0.637", "H 2.409 2.281 -0.156", "H 2.581 3.257 1.047", "H -1.563 0.469 2.837", "H -0.945 1.633 3.660", "H 1.326 -0.321 1.291", "H 0.638 0.557 2.472", "H -0.709 1.819 -0.126", "H -0.791 2.033 1.478"], "the products' complex": ["O -1.181 -0.152 -0.989", "Si -0.878 -1.733 -0.583", "O 0.261 -1.761 0.556", "Si -0.270 -3.068 -2.402", "Si 1.464 1.069 -2.589", "F -2.278 -2.294 0.027", "O 1.530 1.857 1.471", "O -2.030 0.897 2.688", "O 0.404 -0.320 2.786", "O -0.945 1.895 0.635", "H -1.809 0.048 -1.703", "H 0.779 0.059 -3.431", "H -1.164 -2.774 -3.549", "H -0.399 -4.498 -2.026", "H 1.135 -2.778 -2.779", "H 1.919 0.444 -1.323", "H 0.541 2.190 -2.293", "H 2.645 1.591 -3.324", "H 0.948 0.444 2.487", "H 0.032 1.950 0.898", "H 1.866 2.662 1.899", "H 2.190 1.622 0.798", "H -2.220 1.518 3.409", "H -1.228 0.392 2.965", "H 0.268 -1.234 1.405", "H 0.890 -0.736 3.515", "H -1.022 1.144 -0.032", "H -1.450 1.564 1.485"], "intermediate 2": ["O -1.232 0.728 0.454", "Si -0.091 -0.108 1.410", "O 1.281 0.626 0.096", "Si 1.006 1.070 3.126", "Si 0.484 -2.287 0.734", "F -1.296 -0.684 2.501", "O 1.261 3.278 -0.021", "O -2.589 -2.152 -2.160", "O 1.121 -0.199 -2.528", "O -1.422 0.124 -2.041", "H -1.375 0.400 -1.057", "H 1.295 1.627 0.042", "H 0.057 2.040 3.740", "H 2.221 1.814 2.701", "H 1.406 0.105 4.187", "H 1.026 -3.040 1.898", "H 1.485 -2.352 -0.363", "H -0.747 -2.994 0.278", "H 1.271 0.305 -0.840", "H 1.880 3.683 0.607", "H -2.125 0.720 0.838", "H 0.390 3.618 0.240", "H -2.343 -2.698 -1.394", "H -3.557 -2.083 -2.120", "H 1.422 -1.103 -2.717", "H 1.540 0.368 -3.196", "H -1.903 -0.784 -2.083", "H -0.465 -0.021 -2.332"], "saddle 3": ["O -1.043 1.586 -0.645", "Si -0.098 0.701 -1.691", "O 1.225 0.046 -0.919", "Si -1.066 -0.560 -3.386", "Si -2.057 -1.619 -0.220", "F 0.676 1.947 -2.425", "O 0.233 -0.032 2.833", "O 1.037 -1.738 1.114", "O 2.631 1.666 0.463", "O 0.397 2.222 1.621", "H -1.714 0.996 -0.245", "H 1.117 -0.694 -0.268", "H -0.775 -1.999 -3.182", "H -0.516 -0.166 -4.719", "H -2.528 -0.322 -3.407", "H -3.140 -2.404 -0.941", "H -2.758 -1.476 1.127", "H -1.184 -2.820 0.161", "H 1.868 2.010 1.047", "H 0.254 0.893 2.380", "H 0.557 -0.746 2.158", "H -0.692 -0.235 3.068", "H 0.334 -2.384 0.891", "H 1.823 -2.254 1.363", "H 2.171 0.975 -0.157", "H 3.271 1.198 1.033", "H -0.206 2.174 0.835", "H 0.183 3.034 2.110"]}, "run_times": ["search by a learned potential (OrbMol-v2) plus a model of solvation (28 atoms): 875 s on 32 vCPUs (AMD EPYC).", "convergence of saddles, with the descents to their ends, by B3LYP-D4 in C-PCM water, in PySCF, 13 runs (28 atoms): 89 to 2,243 s each on 8 vCPUs (AMD EPYC, Intel Xeon).", "relaxation of the lowest candidates by B3LYP-D4 in C-PCM water, in PySCF, 5 runs (28 atoms): 422 to 460 s each on 8 vCPUs (AMD EPYC).", "vibrations by B3LYP-D4 in C-PCM water, in PySCF, 8 runs (28 atoms): 881 to 1,030 s each on 16 vCPUs (AMD EPYC, Intel Xeon).", "def2-TZVPD single points in PySCF, in four functionals in SMD water, and in ωB97M-V also in C-PCM and a vacuum, 18 runs (2 to 28 atoms): 11 to 1,433 s each on 4 vCPUs (AMD EPYC, Intel Xeon).", "search by a learned potential (OrbMol-v2) plus a model of solvation, 3 runs (13 to 15 atoms): 25 to 392 s each on 16 vCPUs (AMD EPYC, Intel Xeon).", "relaxation of the lowest candidates by B3LYP-D4 in C-PCM water, in PySCF, 9 runs (2 to 15 atoms): 12 to 165 s each on 4 vCPUs (AMD EPYC, Intel Xeon).", "vibrations by B3LYP-D4 in C-PCM water, in PySCF, 5 runs (2 to 15 atoms): 7 to 368 s each on 4 vCPUs (AMD EPYC).", "search by a learned potential (OrbMol-v2) plus a model of solvation, 3 runs (2 to 10 atoms): 11 to 263 s each on 4 vCPUs (AMD EPYC)."]}